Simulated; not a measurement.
{"formula": "K3Ac2PuS6", "space_group": "C2/m", "property": "electric field gradients and quadrupole couplings", "method": {"name": "r²SCAN+rVV10", "program": "dft", "known_error": "In our tests on 74 crystals, none a known magnet or with a U, 83 quadrupole couplings lay typically 10% from the measured ones, but small ones can be far off, and in four salts with nearly degenerate d orbitals Fe's Mössbauer splittings were mostly 1.6 to 3 times too large."}, "notes": ["The gradients are for atoms at rest. Vzz is the tensor's principal value of largest size. A coupling is the size of eQVzz/h, for the isotope's tabulated quadrupole moment Q (Stone, IAEA, INDC(NDS)-0833, 2021). A site's number counts its element's sites in the structure's order.", "Spin–orbit coupling is left out, which can move the gradients at and beside Pu. In our tests it moved some heavy elements' by next to nothing, and Bi's in Bi₂Se₃ by over half.", "We haven't compared a gradient at Ac with measurement, so the known error doesn't cover it.", "The gradients are those of the magnetic state, whose order, uneven filling of the orbitals or slight distortion can give a site a gradient or an asymmetry that the structure's symmetry forbids. Where it makes a site's atoms differ, the largest is given. An NQR line leaves out the hyperfine field of that order, which would split it.", "The remaining notes are on the crystal's structure and ground state.", "A partly filled 5f shell has several states in r²SCAN, and a calculation can end in one that is up to 0.1 eV per atom above the lowest, with another gap and another ranking of the magnetic orders.", "r²SCAN puts the filled 5f levels of plutonium too high and the empty ones too low, so the real gap may be much wider than r²SCAN's.", "With spin–orbit coupling a gap in r²SCAN+rVV10 is usually too narrow, so it needn't be nearer the real one than the gap without.", "r²SCAN+rVV10 can choose the wrong magnetic order, or give one to a crystal that really has none."], "caution": "The crystal's structure or ground state is in some doubt; see the notes after the results.", "structure": {"cell": {"a": 7.473, "b": 12.994, "c": 7.688, "beta": 109}, "sites": [["K", "2a", 0, 0, 0], ["K", "4g", 0, 0.3334, 0], ["Ac", "4h", 0, 0.1667, 0.5], ["Pu", "2d", 0, 0.5, 0.5], ["S", "4i", 0.2524, 0, 0.7133], ["S", "8j", 0.2307, 0.3402, 0.7145]], "relaxed_in": "r²SCAN+rVV10", "starting_structure": "a calculated one from the Alexandria database"}, "values": {"sites": {"K1": {"Vzz_1e21_V_per_m2": -1.28, "asymmetry": 0.55, "Vzz_axis": "at 41° to its shortest bond (to S)", "isotope": "39K", "quadrupole_coupling_size_MHz": 1.87, "highest_NQR_line_MHz": 0.978}, "K2": {"Vzz_1e21_V_per_m2": -1.06, "asymmetry": 0.01, "Vzz_axis": "along c", "isotope": "39K", "quadrupole_coupling_size_MHz": 1.55, "highest_NQR_line_MHz": 0.775}, "Ac": {"Vzz_1e21_V_per_m2": 16.0, "asymmetry": 0.05}, "Pu": {"Vzz_1e21_V_per_m2": null}, "S1": {"Vzz_1e21_V_per_m2": 1.34, "asymmetry": 0.06, "isotope": "33S", "quadrupole_coupling_size_MHz": 2.24, "highest_NQR_line_MHz": 1.12}, "S2": {"Vzz_1e21_V_per_m2": 1.12, "asymmetry": 0.12, "isotope": "33S", "quadrupole_coupling_size_MHz": 1.88, "highest_NQR_line_MHz": 0.942}}}, "ground_state": {"method": "r²SCAN+rVV10", "program": "dft", "energy_above_hull_meV_per_atom": 9, "magnetic_order": "ferromagnetic", "kind_of_order_is_decided_in_this_method": false}, "notes_on_the_results": {"notes": ["In 10²¹ V/m², Vzz comes out as +12.8 (asymmetry 0.16) at Pu. That isn't given as a value, since the f shell may be partly filled, and this calculation can't be relied on for which of its orbitals are filled.", "The remaining notes are on the crystal's structure and ground state.", "The ground state's moments on plutonium are the spins alone, without the orbital moments that spin–orbit coupling brings. The real moments on plutonium, and their order, may be quite different, or they may vanish.", "The magnetic order is undecided, since the lowest states are too close to rank with confidence. The spins lie 7.5 Å or more apart and hardly couple, so they would be paramagnetic at all but the lowest temperatures."]}, "run_times": {"this_property": ["r²SCAN+rVV10 single point with electric field gradients (12 atoms, 120 k-points, spin-polarised): 64 s on 16 vCPUs (Intel Xeon)."]}}